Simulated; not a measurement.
{"formula": "Ba5Sr2Ca5", "space_group": "C2/m", "property": "magnetic moments under pressure", "method": {"name": "r²SCAN, from cells of slightly less and more volume with the shape and atoms relaxed, at 0 K", "program": "dft", "known_error": "In our tests of r²SCAN on three strongly magnetic metals, the net moment's fall with pressure was within 12% of the measured one in two of them, but three times too small in YFe₂, and in 29 crystals whose d ln m/d ln V was 1 or more, another meta-GGA found no magnetic order in half, and typically differed by a factor of two in the rest."}, "caution": "Some of these results are doubtful; see the notes after them.", "values": {"log_moment_slope_with_log_volume": null, "hydrostatic_bulk_modulus_GPa": null}, "structure": {"cell": {"a": 14.576, "b": 6.674, "c": 14.161, "beta": 109.93}, "sites": [["Ba", "2a", 0, 0, 0], ["Ba", "4i", 0.0904, 0, 0.7536], ["Ba", "4i", 0.1691, 0, 0.4977], ["Sr", "4i", 0.4158, 0, 0.7603], ["Ca", "2d", 0, 0.5, 0.5], ["Ca", "4i", 0.2556, 0, 0.2509], ["Ca", "4i", 0.3263, 0, 0.0065]], "relaxed_in": "r²SCAN", "starting_structure": "a calculated one from the Alexandria database"}, "ground_state": {"method": "r²SCAN", "program": "dft", "energy_above_hull_meV_per_atom": 36, "magnetic_order": "antiferromagnetic", "kind_of_order_is_decided_in_this_method": false}, "notes_on_the_results": {"notes": ["Under pressure the cell's shape doesn't follow smoothly, so the numbers that follow may be far off, and don't count as results. With 2% less and more volume (steps of 0.02 in ln V), and the shape and atoms relaxed, in the same magnetic order, the pressure changes by +0.18 and −0.21 GPa, which is a bulk modulus of 9.8 GPa. Each 1% of volume changes a by 0.43%, b by 0.27% and c by 0.33%, and the angles too. The integral of the spin density's size, which is 0.51 μB per atom, changes by −5.00% when squeezed and by +4.28% when stretched, so d ln m/d ln V is 2.32.", "Its elastic constants didn't settle whether the structure is mechanically stable, and these results are for it with its symmetry kept.", "The remaining notes are on the crystal's structure and ground state.", "The magnetic order is undecided, since the lowest states are too close to rank with confidence. Only some starts reach its moments, and DFT often gives such a metal moments that the real one lacks, so this one's may not be real."]}, "run_times": {"this_property": ["r²SCAN relaxation in a fixed cell, 9 runs (24 atoms, 80 k-points, spin-polarised): from 4.5 min (2 steps) to 8.7 min (4 steps) on 16 vCPUs (AMD EPYC), summing to 61 min."]}}